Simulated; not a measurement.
{"property": "formation energy and charge levels of a defect in a 2D semiconductor or insulator", "host": "monolayer SnS₂ (1T)", "formula": "SnS2", "defect": "an adatom of Zr", "symbol": "Zr_ad", "series": ["Adatoms on monolayer SnS₂, with what is put in changing", "Monolayers with Zr as an adatom, with the host changing"], "method": "Plane-wave PAW DFT in our DFT code, on a free-standing monolayer that repeats only in its plane, with no symmetry and no vibrations. r²SCAN+rVV10 made 108 rough relaxations in a cell of 36 sites at one k-point, from different sites, remade bonds, random moves and net spins, and from the lowest neutral shapes among 120 relaxations in a learned potential. The search had no starts from the learned potential PET-MAD. In 3,051 other cases its starts gave a neutral form over 0.1 eV (4% of a typical gap) below the other first starts' in 1.0%, and such a form of another defect in 2.4%. That test covered only neutral states. r²SCAN+rVV10 relaxed the lowest few at each charge in the main cell of 108 sites at Γ, and HSE06, which has no dispersion here, relaxed the lowest few of those, and each charge's shape at the next. r²SCAN+rVV10 also tried HSE06's lowest. rev-vdW-DF2 relaxed only r²SCAN+rVV10's lowest, or failing that HSE06's. Each of these three functionals has its own lattice, which is held. Forces were brought under 0.025 eV/Å. The charges from −2 to +2 were tried. The screened hybrid is a single point on HSE06's structure. It is r²SCAN with a share of exact exchange that follows the sheet's calculated screening, from 13% at short range to 100% at long range. Spin–orbit coupling is only in the values that name it, which are single points with any moment along the normal. Each listed charge's lowest state in the main cell was tested by our DFT code's search for lower electronic states. A charged cell is corrected to a lone defect by our own form of the dielectric-slab correction (after Komsa and others, Phys. Rev. X 4, 031044), with r²SCAN+rVV10's static polarisabilities and the far atoms' potentials.", "lab_check_and_known_error": "This kind missed its lab check for levels, sites and ionisation energies, and passed it for the type of doping. The levels were measured by tunnelling in Mo and W dichalcogenides on substrates, while these sheets are free, and are themselves uncertain by 0.1 to 0.35 eV. With spin–orbit shifts added, HSE06's one-electron levels missed 21 measured depths by 0.30 eV on average (14% of the gap, against a mark of 10%), mostly by being shallower, and ordered 87% of clearly different pairs rightly. Its charge transition levels missed 12 by 0.29 eV (15%), the screened hybrid's by 0.27 (14%), and both ordered only 55% rightly. HSE06 had the measured type of doping in 24 of 26 cases, and the site, shape or spin in 10 of 14, some of them measured on thicker crystals, and two hosts' ionisation energies missed by 3% on average. Before doubtful measurements were set aside those were 25 of 29, 10 of 15 and, for three hosts, 6%. No formation energy was checked against a measurement. In r²SCAN+rVV10, and mostly in Mo and W dichalcogenides, a cell about twice as large moved formation energies and levels by 0.02 eV on average (under 1% of the mean energy or gap), though a shallow carrier's can move by 0.2. In that functional VASP repeated 49 formation energies to 0.02 eV on average (0.7% of their mean size), and 99 levels to under 0.01 eV (0.3% of the gap). In 59 cases from across this kind, a search with three times the starts found an HSE06 state that was over 0.1 eV lower (4% of a typical gap) at 10 of 195 charges, by up to 0.85 eV, though at none in a Mo or W dichalcogenide.", "definitions": "A defect counts as named while its guests stay near their sites and no other atom leaves its own by most of a bond. Other defects of the same atoms, such as swaps, weren't searched in full. Charge transition levels are thermodynamic, between the lowest shapes and spins found at each charge, and include the weakly screened energy of charging a sheet in vacuum. Of the band gaps, only the screened hybrid's and G₀W₀'s have that energy too, so a level just beyond another method's edge (a negative depth) can be inside a free sheet's gap. The screened hybrid's depths can be a few tenths of an eV too large, as its gap is mostly wider than G₀W₀'s and lacks spin–orbit coupling. A substrate or a dielectric would narrow the gap, and make donors and acceptors shallower. A carrier spreads over the cell if its mean weight on the outer half of the atoms is over 60% of that on all. A charge that is only such a carrier isn't counted, and a method that doesn't hold a charge has no value for its levels. A defect that is positive at mid-gap acts as a donor, and one that is negative as an acceptor, while a neutral one may still be a deep trap. There two charges are given where a level lies within 0.1 eV, and a neutral defect's spread carrier counts as given up. The screening length is 2π times the in-plane polarisability. One-electron levels are Kohn–Sham eigenvalues above that method's valence band, aligned by the far atoms with no charge correction. They're among the ten bands on either side of the last filled one, less those that spread over the cell. Without spin or spin–orbit coupling each holds two electrons. HSE06's solid reservoirs have r²SCAN+rVV10's cells, which are scaled to its own minimum unless they hold layers, chains or molecules. In a limit that is rich in one of the host's elements, the monolayer sets the other's, and no further compound is considered. A method in which the monolayer is unstable against its elements has no such limits. Heights count from the bent sheet, and nearest atoms are in Å from the defect's middle, with z along the normal. Moments are Hirshfeld's. A small v is a vacancy.", "notes": ["The charge +3 wasn't tried, and may be stable too."], "host_values": {"lattice_constants_Å": {"HSE06": [3.66], "r²SCAN+rVV10": [3.655], "rev-vdW-DF2": [3.683]}, "bonds_in_HSE06_Å": {"Sn–S": [2.56]}, "band_gap_eV": {"HSE06": 2.52, "screened hybrid": 3.58, "r²SCAN+rVV10": 1.95, "rev-vdW-DF2": 1.48, "r²SCAN+rVV10 with spin–orbit coupling": 1.96, "G₀W₀ from r²SCAN, on HSE06's structure": 3.38}, "valence_band_from_the_vacuum_eV": {"HSE06": -7.44, "screened hybrid": -8.03, "r²SCAN+rVV10": -7.11, "rev-vdW-DF2": -6.95, "r²SCAN+rVV10 with spin–orbit coupling": -7.11}, "static_screening_length_in_r²SCAN+rVV10_Å": 46.2, "carriers_trapped_by_the_perfect_sheet": {"about": "In the same cells and methods, the sheet with no defect was searched for a pair of holes or of electrons that traps itself, from joined atoms and broken bonds, and in HSE06 for a single carrier, from a few distortions. A positive depth means that they are lower trapped than in the band, and a negative one that the state is metastable. No barrier to trapping was calculated, and none of this was checked against a measurement.", "states": [{"carriers": "two holes", "structure_in_HSE06": "Of the host's atoms, these have drawn together: S–S from 3.66 to 2.11 Å. Of the host's atoms, these have drawn apart: S–Sn from 2.56 to 3.73 Å and S–Sn from 2.56 to 3.74 Å. The sheet bends by 0.2 Å across the cell.", "transition": "(+2/0)", "above_the_valence_band_eV": {"HSE06": 0.08, "screened hybrid": 0.51, "r²SCAN+rVV10": -0.37}}]}, "formation_energy_eV_per_formula_unit": {"HSE06": -1.36, "r²SCAN+rVV10": -1.38, "rev-vdW-DF2": -1.11}}, "formation_energy_when_neutral_eV": {"from hcp Zr": {"HSE06": -0.58, "r²SCAN+rVV10": -0.36, "rev-vdW-DF2": -0.78}}, "energy_released_as_the_free_neutral_atom_joins_the_sheet_eV": {"HSE06": 6.28, "r²SCAN+rVV10": 6.32, "rev-vdW-DF2": 7.13}, "charge_with_the_Fermi_level_at_mid_gap": {"HSE06": "+2 or +1", "screened hybrid": "+2 or +1", "r²SCAN+rVV10": "+1", "rev-vdW-DF2": "+1"}, "charges_stable_within_the_gap": {"HSE06": [2, 1, 0], "screened hybrid": [2, 1, 0, -2]}, "charge_transition_levels": [{"transition": "(+2/+1)", "caution": "Some of these results are doubtful; see the notes after them.", "from_the_vacuum_eV": {"HSE06": -6.12, "screened hybrid": -6.16, "r²SCAN+rVV10": -6.28, "rev-vdW-DF2": -6.53, "r²SCAN+rVV10 with spin–orbit coupling": -6.28}, "above_the_valence_band_eV": {"HSE06": 1.32, "screened hybrid": 1.86, "r²SCAN+rVV10": 0.83, "rev-vdW-DF2": 0.42, "r²SCAN+rVV10 with spin–orbit coupling": 0.83}, "below_the_conduction_band_eV": {"HSE06": 1.2, "screened hybrid": 1.72, "r²SCAN+rVV10": 1.12, "rev-vdW-DF2": 1.06, "r²SCAN+rVV10 with spin–orbit coupling": 1.12}, "notes_on_the_results": {"caution": ["In rev-vdW-DF2 a carrier spreads over the cell, unlike in HSE06."]}}, {"transition": "(+1/0)", "caution": "Some of these results are doubtful; see the notes after them.", "from_the_vacuum_eV": {"HSE06": -5.87, "screened hybrid": -5.91, "r²SCAN+rVV10": -5.68, "rev-vdW-DF2": -5.82, "r²SCAN+rVV10 with spin–orbit coupling": -5.68}, "above_the_valence_band_eV": {"HSE06": 1.57, "screened hybrid": 2.11, "r²SCAN+rVV10": 1.44, "rev-vdW-DF2": 1.13, "r²SCAN+rVV10 with spin–orbit coupling": 1.43}, "below_the_conduction_band_eV": {"HSE06": 0.95, "screened hybrid": 1.47, "r²SCAN+rVV10": 0.52, "rev-vdW-DF2": 0.36, "r²SCAN+rVV10 with spin–orbit coupling": 0.52}, "notes_on_the_results": {"caution": ["In rev-vdW-DF2 a carrier spreads over the cell, unlike in HSE06."]}}, {"transition": "(0/-1)", "from_the_vacuum_eV": {"HSE06": -4.78, "screened hybrid": -4.86, "r²SCAN+rVV10": -4.92, "rev-vdW-DF2": -5.0, "r²SCAN+rVV10 with spin–orbit coupling": -4.92}, "above_the_valence_band_eV": {"HSE06": 2.66, "screened hybrid": 3.17, "r²SCAN+rVV10": 2.19, "rev-vdW-DF2": 1.95, "r²SCAN+rVV10 with spin–orbit coupling": 2.19}, "below_the_conduction_band_eV": {"HSE06": -0.14, "screened hybrid": 0.41, "r²SCAN+rVV10": -0.24, "rev-vdW-DF2": -0.46, "r²SCAN+rVV10 with spin–orbit coupling": -0.23}, "notes_on_the_results": {"caution": ["In HSE06 the charge -1 is never the lowest (negative U)."]}}, {"transition": "(-1/-2)", "from_the_vacuum_eV": {"HSE06": -5.01, "screened hybrid": -5.04, "r²SCAN+rVV10": -4.91, "rev-vdW-DF2": -4.97, "r²SCAN+rVV10 with spin–orbit coupling": -4.92}, "above_the_valence_band_eV": {"HSE06": 2.43, "screened hybrid": 2.98, "r²SCAN+rVV10": 2.2, "rev-vdW-DF2": 1.97, "r²SCAN+rVV10 with spin–orbit coupling": 2.19}, "below_the_conduction_band_eV": {"HSE06": 0.09, "screened hybrid": 0.6, "r²SCAN+rVV10": -0.25, "rev-vdW-DF2": -0.49, "r²SCAN+rVV10 with spin–orbit coupling": -0.24}, "notes_on_the_results": {"caution": ["In HSE06 the charge -1 is never the lowest (negative U)."]}}, {"transition": "(0/-2)", "from_the_vacuum_eV": {"HSE06": -4.9, "screened hybrid": -4.95, "r²SCAN+rVV10": -4.92, "rev-vdW-DF2": -4.99, "r²SCAN+rVV10 with spin–orbit coupling": -4.92}, "above_the_valence_band_eV": {"HSE06": 2.55, "screened hybrid": 3.08, "r²SCAN+rVV10": 2.2, "rev-vdW-DF2": 1.96, "r²SCAN+rVV10 with spin–orbit coupling": 2.19}, "below_the_conduction_band_eV": {"HSE06": -0.02, "screened hybrid": 0.51, "r²SCAN+rVV10": -0.24, "rev-vdW-DF2": -0.48, "r²SCAN+rVV10 with spin–orbit coupling": -0.24}}], "agreement_of_the_methods": "HSE06, r²SCAN+rVV10 and rev-vdW-DF2 agree on the sign of the formation energy from the elements, and span 0.42 eV, or 54% of the largest. HSE06, screened hybrid, r²SCAN+rVV10 and rev-vdW-DF2 agree on its charge at mid-gap, though a level lies close to there. From the vacuum, the 4 functionals' (+2/+1) levels span 0.41 eV, or 16% of HSE06's gap. From the vacuum, the 4 functionals' (+1/0) levels span 0.23 eV, or 9% of HSE06's gap. From the vacuum, the 4 functionals' (0/-1) levels span 0.22 eV, or 9% of HSE06's gap. From the vacuum, the 4 functionals' (-1/-2) levels span 0.13 eV, or 5% of HSE06's gap. From the vacuum, the 4 functionals' (0/-2) levels span 0.09 eV, or 4% of HSE06's gap.", "states": [{"charge": 2, "method": "HSE06", "net_spin_μB": 0, "structure": "One Zr lies 0.77 Å beyond the sheet's outer plane of atoms, in line with a site of Sn along the normal, with 3 S at 2.40 Å and 1 Sn at 2.78 Å. Of the host's atoms, these have drawn apart: S–Sn from 2.56 to 3.26 Å and S–Sn from 2.56 to 3.27 Å (×2).", "Bader_charges_e": ["Zr +1.90"], "one_electron_levels_in_the_gap_eV": {"HSE06": ["0.23: filled, 59% on S, 21% on Zr, 20% on Sn", "2.35 (×2): empty, 63% on S, 33% on Sn, 5% on Zr"], "r²SCAN+rVV10 with spin–orbit coupling": ["0.14 (×2): filled", "1.77 (×4): empty"]}, "charge_correction_eV": 2.63, "nearest_atoms": ["Zr 0.00 0.00 2.22", "S 2.03 -1.17 1.72", "S -2.03 -1.17 1.72", "S 0.00 2.35 1.72", "Sn 0.00 0.00 -0.56"]}, {"charge": 1, "method": "HSE06", "net_spin_μB": 1, "structure": "One Zr lies 0.77 Å beyond the sheet's outer plane of atoms, in line with a site of Sn along the normal, with 3 S at 2.37 and 2.42 (×2) Å and 1 Sn at 2.78 Å. Of the host's atoms, these have drawn apart: S–Sn from 2.56 to 3.22 Å, S–Sn from 2.56 to 3.27 Å and S–Sn from 2.56 to 3.28 Å.", "largest_moments_μB": ["Zr 0.16", "Sn 0.10", "Sn 0.07", "S 0.07"], "Bader_charges_e": ["Zr +1.84"], "one_electron_levels_in_the_gap_eV": {"HSE06": ["0.30: up, filled, 57% on S, 22% on Zr, 21% on Sn", "2.04: up, filled, 59% on S, 30% on Sn, 12% on Zr", "0.32: down, filled, 57% on S, 22% on Zr, 21% on Sn"], "r²SCAN+rVV10 with spin–orbit coupling": ["0.18 (×2): filled", "1.69: filled", "1.77: empty"]}, "charge_correction_eV": 0.73, "nearest_atoms": ["Zr 0.00 0.00 2.20", "S -2.00 -1.18 1.70", "S 1.99 -1.25 1.67", "S -0.07 2.36 1.67", "Sn -0.05 -0.03 -0.58"], "next_states_found": [{"higher_by_eV": {"HSE06": 0.31}, "net_spin_μB": 1, "structure": "One Zr lies 0.03 Å beyond the sheet's outer plane of atoms, in line with a site of S on the sheet's far side along the normal, with 4 S at 2.39, 2.47, 2.49 and 2.68 Å and 3 Sn at 2.79, 2.93 and 3.10 Å. Of the host's atoms, these have drawn apart: S–Sn from 2.56 to 3.20 Å, S–Sn from 2.56 to 3.21 Å, S–Sn from 2.56 to 3.25 Å and S–Sn from 2.56 to 3.27 Å. The sheet bends by 0.3 Å across the cell."}]}, {"charge": 0, "method": "HSE06", "net_spin_μB": 0, "structure": "One Zr lies 1.39 Å from the sheet's middle plane, in line with a site of S on the sheet's far side along the normal, with 4 S at 2.41, 2.52 (×2) and 2.71 Å and 3 Sn at 2.78 (×2) and 3.12 Å. Of the host's atoms, these have drawn apart: S–Sn from 2.56 to 3.26 Å (×3) and S–Sn from 2.56 to 3.27 Å. The sheet bends by 0.3 Å across the cell.", "Bader_charges_e": ["Zr +1.88"], "one_electron_levels_in_the_gap_eV": {"HSE06": ["0.06: filled, 92% on S, 7% on Sn", "1.06: filled, 66% on S, 23% on Sn, 11% on Zr", "1.14: filled, 62% on S, 27% on Sn, 11% on Zr"], "r²SCAN+rVV10 with spin–orbit coupling": ["0.07 (×2): filled", "0.95 (×2): filled", "1.06 (×2): filled"]}, "nearest_atoms": ["Zr 0.00 0.00 1.59", "S 0.00 -2.32 2.21", "S 1.79 1.77 1.77", "S -1.79 1.77 1.77", "S 0.00 0.53 -1.07", "Sn 2.12 -1.02 0.10", "Sn -2.12 -1.02 0.10", "Sn 0.00 2.69 0.01"], "next_states_found": [{"higher_by_eV": {"HSE06": 0.38}, "net_spin_μB": 0, "structure": "One Zr lies 0.74 Å beyond the sheet's outer plane of atoms, in line with a site of Sn along the normal, with 3 S at 2.37 (×2) and 2.43 Å and 1 Sn at 2.78 Å. Of the host's atoms, these have drawn apart: S–Sn from 2.56 to 3.28 Å (×2) and S–Sn from 2.56 to 3.32 Å."}, {"higher_by_eV": {"HSE06": 0.42}, "net_spin_μB": 2, "structure": "One Zr lies 0.77 Å beyond the sheet's outer plane of atoms, in line with a site of Sn along the normal, with 3 S at 2.40 Å and 1 Sn at 2.78 Å. Of the host's atoms, these have drawn apart: S–Sn from 2.56 to 3.23 Å (×3)."}]}, {"charge": -1, "method": "HSE06", "net_spin_μB": 1, "structure": "One Zr lies 0.14 Å beyond the sheet's outer plane of atoms, in line with a site of S on the sheet's far side along the normal, with 3 S at 2.45 Å and 3 Sn at 2.89 Å. Of the host's atoms, these have drawn apart: S–Sn from 2.56 to 3.27 Å (×6).", "largest_moments_μB": ["S 0.54", "Zr 0.14", "Sn 0.05", "Sn 0.05", "Sn 0.05"], "Bader_charges_e": ["Zr +1.78"], "one_electron_levels_in_the_gap_eV": {"HSE06": ["0.15 (×2): up, filled, 91% on S, 7% on Sn", "0.21: up, filled, 94% on S, 6% on Sn", "0.92 (×3): up, filled, 64% on S, 22% on Sn, 13% on Zr", "0.20 (×3): down, filled, 93% on S, 7% on Sn", "1.06 (×2): down, filled, 64% on S, 24% on Sn, 12% on Zr", "2.27: down, empty, 69% on S, 24% on Sn, 6% on Zr"], "r²SCAN+rVV10 with spin–orbit coupling": ["0.18 (×2): filled", "0.22 (×4): filled", "0.84 (×2): filled", "0.90: filled", "0.97 (×2): filled", "1.71: empty"]}, "charge_correction_eV": 0.58, "nearest_atoms": ["Zr 0.00 0.00 1.55", "S 2.10 1.21 1.92", "S 0.00 -2.42 1.92", "S -2.10 1.21 1.93", "Sn 0.00 2.12 -0.42", "Sn -1.83 -1.06 -0.42", "Sn 1.83 -1.06 -0.42", "S 0.00 0.00 -2.14"], "next_states_found": [{"higher_by_eV": {"HSE06": 0.13}, "net_spin_μB": 1, "structure": "One S lies 1.23 Å outwards and 0.31 Å sideways from a site of S, with 2 Sn at 2.48 Å. From it, that site's other neighbours are 1 Sn at 3.85 Å. One Zr lies 0.07 Å beyond the sheet's outer plane of atoms, in line with a site of S on the sheet's far side along the normal, with 3 S at 2.36 and 2.48 (×2) Å and 3 Sn at 2.93 (×2) and 2.97 Å. Of the host's atoms, these have drawn together: Sn–Sn from 3.66 to 3.13 Å. Of the host's atoms, these have drawn apart: S–Sn from 2.56 to 3.39 Å, S–Sn from 2.56 to 3.41 Å, S–Sn from 2.56 to 3.52 Å (×2) and S–Sn from 2.56 to 3.69 Å (×2)."}]}, {"charge": -2, "method": "HSE06", "net_spin_μB": 0, "structure": "One S lies 1.32 Å outwards and 0.41 Å sideways from a site of S, with 2 Sn at 2.49 Å. From it, that site's other neighbours are 1 Sn at 3.66 Å. One Zr lies 0.01 Å beyond the sheet's outer plane of atoms, in line with a site of S on the sheet's far side along the normal, with 3 S at 2.42 and 2.47 (×2) Å and 3 Sn at 2.87 and 2.93 (×2) Å. Of the host's atoms, these have drawn together: Sn–Sn from 3.66 to 3.11 Å. Of the host's atoms, these have drawn apart: S–Sn from 2.56 to 3.13 Å (×2), S–Sn from 2.56 to 3.48 Å (×2), S–Sn from 2.56 to 3.58 Å (×2) and S–Sn from 2.56 to 3.63 Å (×2).", "Bader_charges_e": ["S -0.95", "Zr +1.83"], "one_electron_levels_in_the_gap_eV": {"HSE06": ["0.12: filled, 86% on S, 11% on Sn", "0.33 (×2): filled, 92% on S, 6% on Sn", "0.54: filled, 90% on S, 8% on Sn", "0.63: filled, 74% on S, 16% on Sn, 10% on Zr", "0.89 (×2): filled, 61% on S, 28% on Sn, 11% on Zr"], "r²SCAN+rVV10 with spin–orbit coupling": ["0.16 (×2): filled", "0.39 (×4): filled", "0.62 (×2): filled", "0.68 (×2): filled", "0.81 (×4): filled"]}, "charge_correction_eV": 2.46, "nearest_atoms": ["S 0.21 0.12 -2.84", "Zr -0.06 -0.04 1.40", "Sn 1.41 -0.98 -0.96", "Sn -0.14 1.71 -0.96", "S 1.98 1.14 1.93", "S -0.19 -2.45 1.88", "S -2.22 1.06 1.88", "Sn -2.07 -1.19 -0.30", "S 3.66 0.01 -1.47", "S 1.84 3.16 -1.47", "S 1.64 -3.40 -1.52", "S -2.13 3.12 -1.52", "S -1.96 -3.39 -1.50", "S -3.92 0.00 -1.50"], "next_states_found": [{"higher_by_eV": {"HSE06": 0.04}, "net_spin_μB": 0, "structure": "One Zr lies 0.19 Å beyond the sheet's outer plane of atoms, in line with a site of S on the sheet's far side along the normal, with 3 S at 2.45 Å and 3 Sn at 2.92 Å. Of the host's atoms, these have drawn apart: S–Sn from 2.56 to 3.13 Å (×2), S–Sn from 2.56 to 3.15 Å, S–Sn from 2.56 to 3.45 Å (×3) and S–Sn from 2.56 to 3.46 Å (×3). The sheet bends by 0.2 Å across the cell."}]}], "lowest_neutral_shapes_of_the_search": [{"method": "r²SCAN+rVV10, roughly, in the small cell", "above_the_lowest_eV": 0.0, "net_spin_μB": 0, "structure": "One Zr lies 0.30 Å beyond the sheet's outer plane of atoms, in a hollow, with 3 S at 2.38 and 2.49 (×2) Å and 3 Sn at 2.83 (×2) and 3.25 Å. Of the host's atoms, these have drawn apart: S–Sn from 2.57 to 3.14 Å, S–Sn from 2.57 to 3.15 Å, S–Sn from 2.57 to 3.47 Å and S–Sn from 2.57 to 3.49 Å."}, {"method": "r²SCAN+rVV10, roughly, in the small cell", "above_the_lowest_eV": 0.01, "net_spin_μB": 0, "structure": "One Zr lies 0.17 Å beyond the sheet's outer plane of atoms, in a hollow, with 4 S at 2.39, 2.49 (×2) and 3.31 Å and 3 Sn at 2.81 (×2) and 3.16 Å. Of the host's atoms, these have drawn apart: S–Sn from 2.57 to 3.17 Å, S–Sn from 2.57 to 3.18 Å, S–Sn from 2.57 to 3.41 Å and S–Sn from 2.57 to 3.43 Å."}, {"method": "r²SCAN+rVV10, roughly, in the small cell", "above_the_lowest_eV": 0.07, "net_spin_μB": 0, "structure": "One Zr lies 0.73 Å beyond the sheet's outer plane of atoms, in line with a site of Sn along the normal, with 3 S at 2.34, 2.40 and 2.44 Å and 1 Sn at 2.82 Å. Of the host's atoms, these have drawn apart: S–Sn from 2.57 to 3.31 Å, S–Sn from 2.57 to 3.36 Å and S–Sn from 2.57 to 3.48 Å."}, {"method": "r²SCAN+rVV10, roughly, in the small cell", "above_the_lowest_eV": 0.09, "net_spin_μB": 0, "structure": "One Zr lies 0.77 Å beyond the sheet's outer plane of atoms, in line with a site of Sn along the normal, with 3 S at 2.38 (×2) and 2.45 Å and 1 Sn at 2.79 Å. Of the host's atoms, these have drawn apart: S–Sn from 2.57 to 3.18 Å, S–Sn from 2.57 to 3.31 Å and S–Sn from 2.57 to 3.32 Å."}], "run_times": ["r²SCAN+rVV10 single point in our DFT code (36 atoms): 12 s on 4 vCPUs (AMD EPYC).", "r²SCAN+rVV10 rough relaxations of the search, up to eight in turn, in our DFT code, 18 runs (37 atoms): 56 to 2,824 s each on 4 vCPUs (AMD EPYC 9755).", "relaxations with a learned potential, and not DFT (37 atoms): 8 s on one shared H100.", "r²SCAN+rVV10 single point in our DFT code, 7 runs (108 to 109 atoms): 27 to 142 s each on 16 vCPUs (AMD EPYC, AMD EPYC 9755).", "r²SCAN+rVV10 relaxation in our DFT code, 9 runs (109 atoms): 94 to 274 s each on 16 vCPUs (AMD EPYC 9755, Intel Xeon 6975P-C).", "HSE06 single point in our DFT code (108 atoms): 14 s on one H100.", "HSE06 relaxation in our DFT code, 13 runs (109 atoms): 12 to 39 s each on one H100.", "HSE06 search for a lower electronic state in our DFT code, 6 runs (109 atoms): 29 to 44 s each on one H100.", "r²SCAN+rVV10 search for a lower electronic state in our DFT code, 6 runs (109 atoms): 205 to 378 s each on 16 vCPUs (AMD EPYC 9755, Intel Xeon 6975P-C).", "screened hybrid single point in our DFT code (108 atoms): 26 s on one H200.", "screened hybrid single point with a search for a lower electronic state in our DFT code, 5 runs (109 atoms): 36 to 102 s each on one H100.", "rev-vdW-DF2 single point in our DFT code (108 atoms): 23 s on 16 vCPUs (AMD EPYC).", "rev-vdW-DF2 relaxation with a search for a lower electronic state in our DFT code, 5 runs (109 atoms): 134 to 303 s each on 16 vCPUs (AMD EPYC 9755).", "r²SCAN+rVV10 spin–orbit single point in our DFT code (108 atoms): 13 s on one H200.", "r²SCAN+rVV10 spin–orbit single point with a search for a lower electronic state in our DFT code, 5 runs (109 atoms): 19 to 30 s each on one H100."]}